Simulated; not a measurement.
{"property": "binding energies and charge levels of a defect pair", "host": "rutile GeO₂", "formula": "GeO2", "space_group": "P4_2/mnm", "defect": "Al on a site of Ge next to Al on a site of Ge", "symbol": "Al_Ge–Al_Ge", "method": "The defects' values and the gaps are calculated by DFT, and not measured. The main ones are the hybrid HSE06's, with PBE0's and r²SCAN's beside them where those were obtained. The program is the DFT code, a plane-wave PAW code, at 420 eV, with one mean-value k-point in each supercell. In every functional the cell is held at r²SCAN's lattice, and the host's sites and the distances between them are r²SCAN's. At each charge r²SCAN relaxed many starts in the small cell (sites, bonds made or broken, spins and random moves), and the best of those in the main cell. HSE06 then relaxed the best few at the charges that might be stable, with further starts where a carrier might settle on one atom. PBE0, whose gap is wider, relaxed HSE06's lowest states again. Charged cells have Kumagai and Oba's correction (Phys. Rev. B 89, 195205), by our own code, with the static permittivity. Band edges are the perfect crystal's in the same functional, a hybrid's from a coarse mesh plus r²SCAN's change to a fine one, and they aren't shifted to the measured gap. As a check of the size, r²SCAN's lowest structures were relaxed again in the large cell. There is no spin–orbit coupling, dispersion term or vibrational energy. Each run's spin is collinear and fixed. Open shells with no net spin were tried only on dangling bonds in a covalent crystal, or where some moments had turned over by themselves. Holes on separate anions were mostly tried only with parallel spins, so their net spin is undecided.", "known_error": "Against 60 measured levels of pairs, most of them in Si and none a deep one in an oxide, this method's HSE06 missed by 0.09 eV on average and by at most 0.42, so close levels or spins may be in the wrong order, and 14 of the 60 came out metastable or at or beyond a band's edge. Against 18 measured binding energies HSE06 missed by 0.21 eV on average and by at most 0.74, nearly always binding too strongly. Other functionals' values weren't checked against measurements. Levels in wide-gap oxides and nitrides are probably less sure, since they move with the share of exact exchange. The large cell moved about 95% of r²SCAN's levels and bindings by 0.09 eV or less, though it tends to move a layered host's further. Searching 61 defects again, with three times the random moves, found a lower state in HSE06 for 5 of them, by 0.2 to 0.5 eV, and at 7 of 183 stable charges.", "definitions": "The two parts are nearest neighbours of their kinds of site, and an interstitial lies beside its partner or on an atom beside it. A binding energy is the separate parts' energy less the pair's, so it's positive where they attract. At a fixed charge the parts share it in the cheapest way that their counted states allow, which may leave a hole (h⁺) or an electron (e⁻) to the crystal. At a given Fermi level each has its own stable charge, and electrons come and go at that level. A neutral defect is the lowest of its neutral state and its charged ones with their carriers given to the crystal, at the band's edge or self-trapped. Each charge has the lowest sites, shape and spin that were found for it, so a level may join states on unlike sites. Levels are thermodynamic. Stable charges, structures and unlabelled values are HSE06's. A level at or just beyond an edge is of a localised state, and may lie inside the real gap, above all where HSE06's is too narrow. Another functional's values are for the same charges, from its own valence band, and may lie outside its own gap. They're left out where no such state was obtained in it, or its lowest isn't counted. A state isn't counted if a carrier has over 30% of its weight spread on the far half of the atoms, so shallow, hydrogen-like levels are missing, and such a donor or acceptor shows as charged across the gap. Nor is one in which the host breaks down at an extreme charge, by joining its anions with more holes than the parts bring or by further atoms leaving their sites, though most that have a milder charge's shape do count, as do most pairs with v_O at +2. Such states weren't searched in full. A state's energy is its cell's less the perfect cell's, with its electrons exchanged at the valence band's top and no reservoir for its atoms. Its nearest atoms are in Å from its middle. An atom's moment is the spin in its share of the cell, which can be a neighbour's dangling bond's. A small v is a vacancy.", "notes_with_values_in_HSE06_unless_they_name_another_method": [], "band_gap_eV": {"HSE06": 3.74, "PBE0": 4.47, "r2SCAN": 2.52}, "binding_energies": {"at_fixed_charge": [{"reaction": "Al_Ge(0) + Al_Ge(0) → Al_Ge–Al_Ge(0)", "binding_eV": {"HSE06": 0.26, "PBE0": 0.26}}, {"reaction": "Al_Ge(-1) + Al_Ge(0) → Al_Ge–Al_Ge(-1)", "binding_eV": {"HSE06": 0.25, "PBE0": 0.25}}, {"reaction": "Al_Ge(-1) + Al_Ge(-1) → Al_Ge–Al_Ge(-2)", "binding_eV": {"HSE06": -0.37, "PBE0": -0.37, "r2SCAN": -0.38, "r2SCAN_in_the_large_cell": -0.37}}], "by_fermi_level_in_HSE06": [{"fermi_level": "the valence band's top", "reaction": "Al_Ge(0) + Al_Ge(0) → Al_Ge–Al_Ge(0)", "binding_eV": {"HSE06": 0.26}}, {"fermi_level": "mid-gap", "reaction": "Al_Ge(-1) + Al_Ge(-1) → Al_Ge–Al_Ge(-2)", "binding_eV": {"HSE06": -0.37}}, {"fermi_level": "the conduction band's bottom", "reaction": "Al_Ge(-1) + Al_Ge(-1) → Al_Ge–Al_Ge(-2)", "binding_eV": {"HSE06": -0.37}}], "between_neutral_defects_in_HSE06": {"binding_eV": {"HSE06": 0.26}, "with_their_carriers_in_the_crystal": []}, "further_apart_in_r2SCAN": {"charge": -2, "about": "Some pairings beyond nearest neighbours, on the nearest pair's kinds of site, each relaxed once at its spin, with no search. A negative energy means that it's bound more strongly.", "pairings": [{"sites_apart_Å": 4.41, "energy_above_the_nearest_pair_eV": {"r2SCAN": -0.16}}]}}, "stable_charges_in_HSE06": [0, -1, -2], "charge_transition_levels": [{"transition": "(0/-1)", "above_valence_band_eV": {"HSE06": 0.25, "PBE0": 0.64, "r2SCAN": -0.03, "r2SCAN_in_the_large_cell": 0.05}, "below_conduction_band_in_HSE06_eV": 3.49}, {"transition": "(-1/-2)", "above_valence_band_eV": {"HSE06": 0.86, "PBE0": 1.25, "r2SCAN": 0.31, "r2SCAN_in_the_large_cell": 0.33}, "below_conduction_band_in_HSE06_eV": 2.88}], "parts_alone": {"Al_Ge": {"stable_charges_in_HSE06": [0, -1], "charge_transition_levels": [{"transition": "(0/-1)", "above_valence_band_eV": {"HSE06": 0.24, "PBE0": 0.63}, "below_conduction_band_in_HSE06_eV": 3.5}]}}, "states": [{"method": "HSE06", "charge": 2, "stable_for_fermi_levels_eV": null, "net_spin_μB": 2, "structure": "One Al lies on a 6-fold site of Ge, with 6 O at 1.82 to 1.98 Å. One Al lies 0.30 Å from a 6-fold site of Ge, with 6 O at 1.75 to 1.98 Å. Those two atoms are 3.07 Å apart. Of the host's other atoms, these have drawn together: O–O from 2.68 to 1.46 Å. Of the host's other atoms, these have drawn apart: Ge–O from 1.88 to 2.90 Å. Its largest moments, in μB, are 0.81 on O, 0.75 on O and 0.12 on O.", "energy_eV": {"HSE06": 7513.617}, "of_which_Kumagai_Oba_correction_eV": 0.218}, {"method": "HSE06", "charge": 1, "stable_for_fermi_levels_eV": null, "net_spin_μB": 1, "structure": "One Al lies on a 6-fold site of Ge, with 6 O at 1.83 to 1.98 Å. One Al lies on a 6-fold site of Ge, with 6 O at 1.75 to 1.99 Å. Those two atoms are 3.11 Å apart. Of the host's other atoms, these have drawn together: O–O from 2.68 to 1.47 Å. Of the host's other atoms, these have drawn apart: Ge–O from 1.88 to 2.89 Å. Its largest moments, in μB, are 0.79 on O and 0.10 on O.", "energy_eV": {"HSE06": 7513.298}, "of_which_Kumagai_Oba_correction_eV": -0.009}, {"method": "HSE06", "charge": 0, "stable_for_fermi_levels_eV": [0.0, 0.25], "net_spin_μB": 2, "structure": "One Al lies on a 6-fold site of Ge, with 6 O at 1.82 to 1.98 Å. One Al lies on a 6-fold site of Ge, with 6 O at 1.85 to 2.02 Å. Those two atoms are 3.68 Å apart. Its largest moments, in μB, are 0.84 on O and 0.82 on O.", "energy_eV": {"HSE06": 7513.26}, "of_which_Kumagai_Oba_correction_eV": 0, "nearest_atoms": ["Al -1.20 1.20 -0.71", "Al 1.20 -1.20 0.71", "O -1.96 1.96 0.75", "O -1.96 1.96 -2.19", "O 2.50 -2.50 0.71", "O 1.96 -0.26 2.14", "O 0.26 -1.97 2.14", "O 1.96 -0.26 -0.73", "O 0.26 -1.96 -0.73", "O 0.26 2.40 -0.72", "O -2.41 -0.26 -0.72", "O -0.23 0.23 0.71", "O -0.24 0.24 -2.15"], "next_state_found": {"method": "HSE06", "higher_by_eV": {"HSE06": 0.11}, "net_spin_μB": 2, "structure": "One Al lies on a 6-fold site of Ge, with 6 O at 1.83 to 1.97 Å. One Al lies on a 6-fold site of Ge, with 6 O at 1.82 to 1.99 Å. Those two atoms are 3.65 Å apart. Its largest moments, in μB, are 0.84 on O and 0.82 on O."}}, {"method": "HSE06", "charge": -1, "stable_for_fermi_levels_eV": [0.25, 0.86], "net_spin_μB": 1, "structure": "One Al lies on a 6-fold site of Ge, with 6 O at 1.84 to 1.97 Å. One Al lies on a 6-fold site of Ge, with 6 O at 1.84 to 2.01 Å. Those two atoms are 3.62 Å apart. Its largest moments, in μB, are 0.82 on O.", "energy_eV": {"HSE06": 7513.507}, "of_which_Kumagai_Oba_correction_eV": 0.277, "nearest_atoms": ["Al -1.17 1.17 -0.74", "Al 1.17 -1.17 0.74", "O -1.99 1.99 -2.16", "O 2.47 -2.47 0.74", "O 1.94 -0.22 -0.68", "O 0.22 -1.93 -0.68", "O 1.93 -0.22 2.17", "O 0.22 -1.93 2.17", "O -0.28 0.28 -2.13", "O -1.98 1.98 0.75", "O 0.24 2.46 -0.68", "O -2.46 -0.24 -0.68", "O -0.25 0.25 0.74"], "next_state_found": {"method": "HSE06", "higher_by_eV": {"HSE06": 0.07}, "net_spin_μB": 1, "structure": "One Al lies on a 6-fold site of Ge, with 6 O at 1.84 to 1.97 Å. One Al lies on a 6-fold site of Ge, with 6 O at 1.84 to 1.97 Å. Those two atoms are 2.92 Å apart. Its largest moments, in μB, are 0.83 on O."}}, {"method": "HSE06", "charge": -2, "stable_for_fermi_levels_eV": [0.86, 3.74], "net_spin_μB": 0, "structure": "One Al lies on a 6-fold site of Ge, with 6 O at 1.85 to 1.94 Å. One Al lies on a 6-fold site of Ge, with 6 O at 1.88 to 1.97 Å. Those two atoms are 3.37 Å apart.", "energy_eV": {"HSE06": 7514.363}, "of_which_Kumagai_Oba_correction_eV": 0.83, "nearest_atoms": ["Al -1.08 1.08 -0.71", "Al 1.08 -1.08 0.71", "O -0.25 0.25 0.72", "O -0.24 0.24 -2.17", "O 0.26 -1.98 -0.73", "O 1.98 -0.26 -0.73", "O 0.26 -1.98 2.15", "O 1.98 -0.26 2.15", "O -1.96 1.96 0.71", "O -1.95 1.95 -2.16", "O 0.27 2.46 -0.73", "O -2.46 -0.27 -0.73", "O 2.48 -2.48 0.71"], "next_state_found": {"method": "HSE06", "higher_by_eV": {"HSE06": 0.11}, "net_spin_μB": 0, "structure": "One Al lies on a 6-fold site of Ge, with 6 O at 1.86 to 1.93 Å. One Al lies on a 6-fold site of Ge, with 6 O at 1.86 to 1.93 Å. Those two atoms are 2.79 Å apart."}}], "search": {"charges_tried": [-4, -3, -2, -1, 0, 1, 2], "r2SCAN_relaxations_in_the_small_cell": 298, "r2SCAN_relaxations_in_the_main_cell": 30, "HSE06_relaxations": 35}, "host_crystal": {"lattice": "relaxed in r²SCAN", "primitive_cell_Å": ["0.0000 0.0000 2.8698", "4.4105 0.0000 0.0000", "0.0000 4.4105 0.0000"], "atoms_Å": ["Ge 0.0000 0.0000 0.0000", "Ge 2.2052 2.2052 1.4349", "O 1.3496 1.3496 0.0000", "O 3.0609 3.0609 0.0000", "O 0.8556 3.5549 1.4349", "O 3.5549 0.8556 1.4349"], "static_permittivity_in_r2SCAN_xx_yy_zz": [14.1, 14.1, 10.4], "supercells": {"small": {"atoms": 84, "nearest_image_Å": 9.7}, "main": {"atoms": 144, "nearest_image_Å": 12.3, "matrix": [[3, 0, 2], [-3, 2, 0], [-3, 0, 2]], "k_point": [0.23, -0.23, 0.25]}, "large": {"atoms": 360, "nearest_image_Å": 16.4}}}, "run_times": ["search of many r²SCAN relaxations, four at a time, in the small cell, 8 runs (84 atoms): 428 to 1,333 s each on 16 vCPUs (AMD EPYC).", "r²SCAN relaxation, in the main cell, 32 runs: 38 to 213 s each on 8 vCPUs (AMD EPYC, Intel Xeon).", "HSE06 band edges, in the primitive cell (6 atoms): 9 s on 32 vCPUs (AMD EPYC).", "r²SCAN band edges, in the primitive cell, 2 runs (6 atoms): 5 to 11 s each on 32 vCPUs (AMD EPYC).", "HSE06 relaxation, in the main cell, 36 runs: 5 to 20 s each on one H100.", "r²SCAN relaxation, in the large cell, 5 runs: 5 to 13 s each on one H100.", "PBE0 relaxation, in the main cell, 5 runs: 5 to 9 s each on one H100.", "PBE0 band edges, in the primitive cell (6 atoms): 12 s on 32 vCPUs (AMD EPYC)."]}